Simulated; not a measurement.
{"material": "Sc₃CoC₄ on Si(111)", "family": "metallic compounds on silicon and germanium", "design": {"semiconductor": "Si", "face": "(111)", "contact": "Sc3CoC4"}, "name": "Sc₃CoC₄ on Si(111)", "semiconductor": "Si", "semiconductor_face": "(111)", "contact": "Sc3CoC4", "contact_structure": "relaxed from COD 4109719", "contact_space_group": "Immm", "spin": "none, so any magnetic order is left out", "terminating_element": null, "segregated_element": null, "method": "Periodic cells of alternating semiconductor and contact, each with two interfaces and its own orientation of the contact, which takes the strain. The learned potential PET-MAD chose each cell's endings and arrangement. Our DFT code then relaxed all but the semiconductor's middle in r²SCAN (PAW, 480 eV). A barrier joins r²SCAN's Fermi level to the bulk's HSE06 band edges through the electrostatic potential in that middle, with spin–orbit coupling in the valence edge. It and the interface energy are means of the cell's two interfaces. The interface energy is against the bulk semiconductor and the strained contact, whose strain energy is the learned potential's, at the chemical potentials given, which are in the middle of any range that is left free, and against the pure element for any added atoms. That with no reservoir has each cell at the potentials that favour it least, of those that the two crystals allow. A relaxation has settled once its forces are under 0.12 eV/Å and the next step promises under 0.03 eV, or once they are under 0.35 eV/Å and two steps have gained under 0.03 eV.", "check_against_measurements": {"summary": "This method failed its comparison with measurements on such contacts. Against published barriers of 12 compound contacts on Si and Ge, half of them sputtered nitrides and most with one reading, it was 0.30 eV off (root mean square). The difference between two contacts was 0.36 eV off, which is worse than the 0.26 eV of predicting none, and had the right sign in only 7 of 18 pairs that differ by 0.2 eV or more. Three of the nitrides, including the worst miss, had an amorphous layer at the interface, which the calculation lacks, but it fails without them too. SiGe and interface energies are unchecked. So these values are this method's, and aren't known to be a real contact's.", "properties": {}}, "notes": ["every interface is clean and at 0 K; the search lets the outer 3 to 4 Å of each crystal mix, which for a reactive metal can take up most or all of the contact, as that may be only 11 Å thick", "the search is short and can miss the lowest arrangement, and the barriers have no image lowering or band bending", "the k-mesh is shifted to leave out the zone's centre, so states at a band's very edge aren't sampled; a negative barrier means that the Fermi level lies in the band, and its size is rough", "VASP supplied the band edges' small steps from the k-mesh to the true extrema, and the spin–orbit shift"], "caution": "Some of these results are doubtful; see the notes after them.", "electron_barrier_eV": 0.47, "hole_barrier_eV": 0.65, "hse06_band_gap_eV": 1.12, "interface_energy_J_per_m2": 0.37, "interface_energy_with_no_reservoir_J_per_m2": 1.34, "values_are": "means over the cells", "cells_without_a_result": 0, "barrier_standard_error_eV": 0.07, "barrier_standard_error_is": "from the 0.14 eV by which such a contact's cells usually scatter", "chemical_potentials_against_the_elements_eV": {"Si": 0.0, "Sc": -0.54, "Co": -1.63, "C": -0.41}, "cells": [{"contact_face": "(001)", "contact_strains_percent": [0.3, -2.9], "area_angstrom2": 115.3, "formula": "C64Co16Sc64Si160", "electron_barrier_eV": 0.52, "hole_barrier_eV": 0.6, "interface_energy_J_per_m2": 0.17, "k_mesh": [4, 2, 1], "largest_force_eV_per_angstrom": 0.096, "relaxation_settled": true, "thickest_mixed_layer_angstrom": 0.0, "contact_atoms": 144, "contact_atoms_over_3.6_angstrom_from_the_semiconductors": 112, "structure_from_the_learned_potential": {"lattice_angstrom": [[0.0, 6.662, 0.0], [-17.309, -3.331, 0.0], [-6.501, 0.871, 42.733]], "species": ["C", "C", "C", "C", "C", "C", "C", "C", "C", "C", "C", "C", "C", "C", "C", "C", "Sc", "Sc", "Sc", "Sc", "Sc", "Sc", "Sc", "Sc", "Sc", "Sc", "Sc", "Sc", "Sc", "Sc", "Sc", "Sc", "Si", "Si", "Si", "Si", "Si", "Si", "Si", "Si", "Si", "Si", "Si", "Si", "Si", "Si", "Si", "Si", "Si", "Si", "Si", "Si", "Si", "Si", "Si", "Si", "Si", "Si", "Si", "Si", "Si", "Si", "Si", "Si", "Si", "Si", "Si", "Si", "Si", "Si", "Si", "Si", "Si", "Si", "Si", "Si", "Si", "Si", "Si", "Si", "Si", "Si", "Si", "Si", "Si", "Si", "Si", "Si", "Si", "Si", "Si", "Si", "Si", "Si", "Si", "Si", "Si", "Si", "Si", "Si", "Si", "Si", "Si", "Si", "Si", "Si", "Si", "Si", "Si", "Si", "Si", "Si", "Si", "Si", "Si", "Si", "Si", "Si", "Si", "Si", "Si", "Si", "Si", "Si", "Si", "Si", "Si", "Si", "Si", "Si", "Si", "Si", "Si", "Si", "Si", "Si", "Si", "Si", "Si", "Si", "Si", "Si", "Si", "Si", "Si", "Si", "Si", "Si", "Si", "Si", "Si", "Si", "Si", "Si", "Si", "Si", "Si", "Si", "Si", "Si", "Si", "Si", "Si", "Si", "Si", "Si", "Si", "Si", "Si", "Si", "Si", "Si", "Si", "Si", "Si", "Si", "Si", "Si", "Si", "Si", "Si", "Si", "Si", "Si", "Si", "Si", "Si", "Si", "Si", "Si", "Si", "Si", "Sc", "Sc", "Sc", "Sc", "Sc", "Sc", "Sc", "Sc", "Sc", "Sc", "Sc", "Sc", "Sc", "Sc", "Sc", "Sc", "C", "C", "C", "C", "C", "C", "C", "C", "C", "C", "C", "C", "C", "C", "C", "C", "Co", "Co", "Co", "Co", "Co", "Co", "Co", "Co", "Sc", "Sc", "Sc", "Sc", "Sc", "Sc", "Sc", "Sc", "C", "C", "C", "C", "C", "C", "C", "C", "C", "C", "C", "C", "C", "C", "C", "C", "Sc", "Sc", "Sc", "Sc", "Sc", "Sc", "Sc", "Sc", "Sc", "Sc", "Sc", "Sc", "Sc", "Sc", "Sc", "Sc", "C", "C", "C", "C", "C", "C", "C", "C", "C", "C", "C", "C", "C", "C", "C", "C", "Co", "Co", "Co", "Co", "Co", "Co", "Co", "Co", "Sc", "Sc", "Sc", "Sc", "Sc", "Sc", "Sc", "Sc"], "cartesian_positions_angstrom": [[-3.613, 3.734, -16.874], [-2.15, 0.406, -16.871], [-7.934, 0.386, -16.847], [-15.135, 0.388, -16.84], [-16.587, -2.947, -16.848], [-6.483, 3.717, -16.849], [-3.58, 0.376, -16.86], [-12.25, 3.716, -16.824], [-2.183, 3.709, -16.856], [-10.819, 3.719, -16.821], [-16.564, 0.411, -16.839], [-7.912, 3.739, -16.834], [-6.506, 0.412, -16.84], [-15.158, 3.743, -16.825], [-12.244, 0.403, -16.8], [-10.825, 0.403, -16.796], [-0.704, 2.081, -16.237], [-5.056, 5.412, -16.238], [-0.732, 5.376, -16.235], [-5.028, 2.044, -16.237], [-13.683, -1.266, -16.189], [-9.382, -1.266, -16.19], [-9.36, 2.064, -16.188], [-13.707, 2.065, -16.185], [-2.742, 0.38, -14.542], [-3.023, 3.712, -14.54], [-15.985, -2.942, -14.502], [-7.091, 3.716, -14.505], [-11.534, 3.663, -14.477], [-7.298, 0.415, -14.495], [-15.777, 0.414, -14.495], [-11.537, 0.432, -14.338], [-0.695, 2.314, -13.637], [-5.068, 5.644, -13.639], [-0.827, 5.145, -13.622], [-4.933, 1.814, -13.622], [-13.703, -1.44, -13.594], [-9.365, -1.439, -13.594], [-9.248, 2.215, -13.564], [-13.827, 2.218, -13.564], [-11.525, 2.259, -11.622], [-7.859, 2.196, -11.514], [-15.196, 2.196, -11.511], [-1.777, 5.494, -11.462], [-3.972, 2.163, -11.465], [-0.046, 2.182, -11.399], [-5.705, 5.513, -11.397], [-13.463, -1.156, -11.313], [-9.593, -1.157, -11.312], [-11.529, 0.052, -10.674], [-5.875, 3.285, -10.644], [-17.182, 3.286, -10.645], [-7.66, -0.002, -10.634], [-15.399, -0.003, -10.637], [-1.99, 3.286, -10.626], [-3.76, -0.045, -10.626], [-9.685, 3.292, -10.509], [-13.368, 3.294, -10.511], [-11.534, 0.037, -8.286], [-5.807, 3.326, -8.269], [-17.259, 3.326, -8.27], [-7.664, 0.018, -8.264], [-15.404, 0.018, -8.267], [-3.798, -0.009, -8.259], [-1.958, 3.322, -8.258], [-9.626, 3.331, -8.184], [-13.44, 3.332, -8.185], [-0.019, 4.442, -7.472], [-5.738, 1.11, -7.472], [-1.887, 1.103, -7.469], [-3.87, 4.434, -7.47], [-7.698, 4.457, -7.459], [-15.37, -2.205, -7.459], [-13.466, 1.108, -7.456], [-9.604, 1.108, -7.456], [-11.534, -2.187, -7.452], [-7.693, 4.442, -5.104], [-3.846, 4.442, -5.104], [-5.77, 1.11, -5.104], [0.0, 4.442, -5.104], [-1.923, 1.11, -5.104], [-13.462, 1.11, -5.104], [-15.386, -2.221, -5.104], [-9.616, 1.11, -5.104], [-11.539, 4.442, -5.104], [-5.77, 5.552, -4.318], [-1.923, 5.552, -4.318], [-3.846, 2.221, -4.318], [-15.386, 2.221, -4.318], [0.0, 2.221, -4.318], [-11.539, 2.221, -4.318], [-13.462, -1.11, -4.318], [-7.693, 2.221, -4.318], [-9.616, -1.11, -4.318], [-5.77, 5.552, -1.963], [-1.923, 5.552, -1.963], [-3.846, 2.221, -1.963], [-15.386, 2.221, -1.963], [0.0, 2.221, -1.963], [-11.539, 2.221, -1.963], [-13.462, -1.11, -1.963], [-7.693, 2.221, -1.963], [-9.616, -1.11, -1.963], [-3.846, 0.0, -1.178], [0.0, 6.662, -1.178], [-1.923, 3.331, -1.178], [-13.462, 3.331, -1.178], [-15.386, 0.0, -1.178], [-9.616, 3.331, -1.178], [-11.539, 0.0, -1.178], [-5.77, 3.331, -1.178], [-7.693, 0.0, -1.178], [-3.846, 0.0, 1.178], [0.0, 6.662, 1.178], [-1.923, 3.331, 1.178], [-13.462, 3.331, 1.178], [-15.386, 0.0, 1.178], [-9.616, 3.331, 1.178], [-11.539, 0.0, 1.178], [-5.77, 3.331, 1.178], [-7.693, 0.0, 1.178], [-1.923, 1.11, 1.963], [-15.386, -2.221, 1.963], [0.0, 4.442, 1.963], [-11.539, 4.442, 1.963], [-13.462, 1.11, 1.963], [-7.693, 4.442, 1.963], [-9.616, 1.11, 1.963], [-3.846, 4.442, 1.963], [-5.77, 1.11, 1.963], [-1.923, 1.11, 4.318], [-15.386, -2.221, 4.318], [0.0, 4.442, 4.318], [-11.539, 4.442, 4.318], [-13.462, 1.11, 4.318], [-7.693, 4.442, 4.318], [-9.616, 1.11, 4.318], [-3.846, 4.442, 4.318], [-5.77, 1.11, 4.318], [0.0, 2.221, 5.104], [-13.462, -1.11, 5.104], [-15.386, 2.221, 5.104], [-9.616, -1.11, 5.104], [-11.539, 2.221, 5.104], [-5.77, 5.552, 5.104], [-7.693, 2.221, 5.104], [-1.923, 5.552, 5.104], [-3.846, 2.221, 5.104], [-11.545, 2.185, 7.452], [-9.614, -1.109, 7.454], [-13.477, -1.108, 7.454], [-15.381, 2.206, 7.458], [-7.709, 2.205, 7.458], [-1.899, 5.558, 7.468], [-3.882, 2.229, 7.467], [-0.031, 2.217, 7.47], [-5.749, 5.55, 7.471], [-13.452, 3.331, 8.182], [-9.638, 3.33, 8.183], [-1.969, 3.34, 8.255], [-3.81, 0.011, 8.255], [-15.416, -0.018, 8.262], [-7.675, -0.019, 8.262], [-17.272, 3.334, 8.272], [-5.819, 3.334, 8.271], [-11.545, -0.04, 8.285], [-13.392, 3.369, 10.508], [-9.711, 3.37, 10.509], [-2.007, 3.376, 10.62], [-3.78, 0.048, 10.62], [-15.416, 0.003, 10.629], [-7.682, 0.004, 10.63], [-17.201, -3.284, 10.647], [-5.896, 3.377, 10.648], [-11.55, -0.058, 10.672], [-13.483, 1.154, 11.309], [-9.618, 1.154, 11.31], [-0.063, 4.478, 11.393], [-5.726, 1.146, 11.397], [-3.99, 4.5, 11.454], [-1.797, 1.168, 11.46], [-7.88, 4.468, 11.508], [-15.218, -2.193, 11.513], [-11.553, 4.399, 11.627], [-13.832, -2.227, 13.56], [-9.247, 4.431, 13.56], [-13.711, 1.436, 13.589], [-9.371, 1.436, 13.588], [-4.933, 4.881, 13.61], [-0.835, 1.553, 13.612], [-0.702, 4.29, 13.631], [-5.065, 0.962, 13.63], [-11.545, -0.438, 14.331], [-15.767, -0.423, 14.492], [-7.315, -0.419, 14.487], [-11.544, 2.997, 14.471], [-15.994, 2.939, 14.494], [-7.091, 2.937, 14.494], [-2.728, -0.384, 14.538], [-3.045, 2.948, 14.54], [-13.715, -2.068, 16.182], [-9.369, 4.595, 16.18], [-13.692, 1.264, 16.184], [-9.393, 1.264, 16.182], [-5.035, 4.619, 16.229], [-0.737, 1.288, 16.232], [-5.063, 1.247, 16.23], [-0.709, 4.578, 16.234], [-10.835, -0.41, 16.79], [-12.252, -0.41, 16.794], [-15.166, 2.914, 16.822], [-7.919, 2.913, 16.819], [-6.516, -0.418, 16.829], [-16.568, -0.418, 16.837], [-2.192, 2.949, 16.846], [-3.58, -0.384, 16.847], [-10.829, 2.938, 16.814], [-12.257, 2.936, 16.818], [-6.491, 2.94, 16.836], [-16.593, 2.938, 16.842], [-15.142, -0.394, 16.84], [-7.942, -0.394, 16.836], [-2.151, 6.254, 16.866], [-3.622, 2.922, 16.867], [-13.699, -0.398, 18.335], [-0.718, 2.934, 18.369], [-5.051, 2.934, 18.362], [-9.376, 2.931, 18.333], [-13.702, 2.93, 18.338], [-0.717, 6.264, 18.366], [-5.047, -0.397, 18.364], [-9.38, -0.399, 18.331], [-15.862, 1.265, 18.373], [-2.885, 4.6, 18.39], [-7.219, 4.593, 18.367], [-11.541, -2.065, 18.351], [-15.86, -2.069, 18.374], [-2.882, 1.269, 18.39], [-7.217, 1.265, 18.367], [-11.54, 1.264, 18.35], [-12.27, -0.402, 19.826], [-16.595, -0.403, 19.85], [-3.612, 2.932, 19.86], [-7.943, 2.928, 19.838], [-12.27, 2.928, 19.828], [-16.595, 2.929, 19.851], [-3.614, -0.399, 19.86], [-7.942, -0.402, 19.837], [-15.141, -0.4, 19.847], [-2.157, 2.934, 19.863], [-6.488, 2.931, 19.844], [-10.816, 2.93, 19.828], [-15.14, 2.93, 19.849], [-2.158, -0.398, 19.862], [-6.488, -0.401, 19.843], [-10.816, -0.4, 19.826], [-13.706, 1.266, 20.622], [-0.72, 4.599, 20.646], [-5.049, 4.598, 20.636], [-9.379, 4.597, 20.614], [-13.705, -2.064, 20.622], [-0.72, 1.268, 20.644], [-5.048, 1.268, 20.636], [-9.38, 1.266, 20.615], [-15.868, -0.395, 22.104], [-2.885, 2.937, 22.111], [-7.216, 2.934, 22.089], [-11.545, 2.935, 22.081], [-15.868, 2.936, 22.104], [-2.885, -0.395, 22.111], [-7.215, -0.396, 22.089], [-11.544, -0.397, 22.08], [-17.306, 1.269, 22.901], [-4.324, 4.602, 22.889], [-8.654, 4.598, 22.864], [-12.982, -2.062, 22.875], [-17.307, -2.061, 22.899], [-4.324, 1.271, 22.888], [-8.655, 1.268, 22.866], [-12.982, 1.27, 22.876], [-14.435, 1.268, 22.881], [-1.451, 4.599, 22.902], [-5.778, 4.6, 22.883], [-10.108, 4.597, 22.863], [-14.435, -2.063, 22.879], [-1.45, 1.268, 22.899], [-5.778, 1.267, 22.883], [-10.11, 1.265, 22.863], [-15.871, 1.27, 24.385], [-2.882, 4.602, 24.39], [-7.213, 4.601, 24.354], [-11.545, -2.061, 24.353], [-15.868, -2.058, 24.381], [-2.885, 1.272, 24.386], [-7.212, 1.27, 24.358], [-11.542, 1.27, 24.35], [-0.722, 6.264, 24.382], [-5.044, -0.394, 24.366], [-9.379, -0.4, 24.341], [-13.71, -0.397, 24.36], [-0.723, 2.935, 24.384], [-5.046, 2.934, 24.366], [-9.381, 2.931, 24.341], [-13.712, 2.936, 24.36]]}, "structure_relaxed_in_r2scan": {"lattice_angstrom": [[0.0, 6.662, 0.0], [-17.309, -3.331, 0.0], [-6.496, 0.864, 42.68]], "species": ["C", "C", "C", "C", "C", "C", "C", "C", "C", "C", "C", "C", "C", "C", "C", "C", "Sc", "Sc", "Sc", "Sc", "Sc", "Sc", "Sc", "Sc", "Sc", "Sc", "Sc", "Sc", "Sc", "Sc", "Sc", "Sc", "Si", "Si", "Si", "Si", "Si", "Si", "Si", "Si", "Si", "Si", "Si", "Si", "Si", "Si", "Si", "Si", "Si", "Si", "Si", "Si", "Si", "Si", "Si", "Si", "Si", "Si", "Si", "Si", "Si", "Si", "Si", "Si", "Si", "Si", "Si", "Si", "Si", "Si", "Si", "Si", "Si", "Si", "Si", "Si", "Si", "Si", "Si", "Si", "Si", "Si", "Si", "Si", "Si", "Si", "Si", "Si", "Si", "Si", "Si", "Si", "Si", "Si", "Si", "Si", "Si", "Si", "Si", "Si", "Si", "Si", "Si", "Si", "Si", "Si", "Si", "Si", "Si", "Si", "Si", "Si", "Si", "Si", "Si", "Si", "Si", "Si", "Si", "Si", "Si", "Si", "Si", "Si", "Si", "Si", "Si", "Si", "Si", "Si", "Si", "Si", "Si", "Si", "Si", "Si", "Si", "Si", "Si", "Si", "Si", "Si", "Si", "Si", "Si", "Si", "Si", "Si", "Si", "Si", "Si", "Si", "Si", "Si", "Si", "Si", "Si", "Si", "Si", "Si", "Si", "Si", "Si", "Si", "Si", "Si", "Si", "Si", "Si", "Si", "Si", "Si", "Si", "Si", "Si", "Si", "Si", "Si", "Si", "Si", "Si", "Si", "Si", "Si", "Si", "Si", "Si", "Si", "Si", "Si", "Si", "Si", "Sc", "Sc", "Sc", "Sc", "Sc", "Sc", "Sc", "Sc", "Sc", "Sc", "Sc", "Sc", "Sc", "Sc", "Sc", "Sc", "C", "C", "C", "C", "C", "C", "C", "C", "C", "C", "C", "C", "C", "C", "C", "C", "Co", "Co", "Co", "Co", "Co", "Co", "Co", "Co", "Sc", "Sc", "Sc", "Sc", "Sc", "Sc", "Sc", "Sc", "C", "C", "C", "C", "C", "C", "C", "C", "C", "C", "C", "C", "C", "C", "C", "C", "Sc", "Sc", "Sc", "Sc", "Sc", "Sc", "Sc", "Sc", "Sc", "Sc", "Sc", "Sc", "Sc", "Sc", "Sc", "Sc", "C", "C", "C", "C", "C", "C", "C", "C", "C", "C", "C", "C", "C", "C", "C", "C", "Co", "Co", "Co", "Co", "Co", "Co", "Co", "Co", "Sc", "Sc", "Sc", "Sc", "Sc", "Sc", "Sc", "Sc"], "cartesian_positions_angstrom": [[-3.62, 3.74, -16.893], [-2.146, 0.404, -16.893], [-7.942, 0.393, -16.837], [-15.13, 0.391, -16.831], [-16.599, -2.933, -16.862], [-6.474, 3.725, -16.868], [-3.572, 0.386, -16.862], [-12.248, 3.729, -16.825], [-2.194, 3.714, -16.861], [-10.821, 3.729, -16.826], [-16.556, 0.421, -16.818], [-7.903, 3.752, -16.834], [-6.516, 0.419, -16.824], [-15.169, 3.749, -16.828], [-12.24, 0.396, -16.779], [-10.829, 0.391, -16.78], [-0.721, 2.09, -16.238], [-5.045, 5.422, -16.241], [-0.747, 5.377, -16.236], [-5.019, 2.046, -16.237], [-13.689, -1.273, -16.193], [-9.381, -1.272, -16.189], [-9.369, 2.07, -16.173], [-13.7, 2.07, -16.166], [-2.693, 0.388, -14.59], [-3.072, 3.719, -14.592], [-16.084, -2.936, -14.576], [-6.99, 3.726, -14.579], [-11.534, 3.65, -14.529], [-7.334, 0.428, -14.531], [-15.738, 0.427, -14.529], [-11.533, 0.438, -14.35], [-0.697, 2.435, -13.633], [-5.067, 5.767, -13.635], [-0.854, 5.051, -13.615], [-4.911, 1.721, -13.615], [-13.76, -1.646, -13.574], [-9.311, -1.645, -13.573], [-9.178, 2.401, -13.555], [-13.896, 2.408, -13.55], [-11.536, 2.29, -11.579], [-7.862, 2.219, -11.467], [-15.21, 2.219, -11.464], [-1.781, 5.491, -11.442], [-3.982, 2.16, -11.442], [-0.061, 2.199, -11.386], [-5.704, 5.529, -11.388], [-13.479, -1.171, -11.309], [-9.593, -1.171, -11.309], [-11.536, 0.05, -10.696], [-5.875, 3.296, -10.642], [-17.198, 3.297, -10.642], [-7.672, -0.002, -10.634], [-15.4, -0.002, -10.633], [-2.001, 3.284, -10.614], [-3.764, -0.048, -10.615], [-9.699, 3.29, -10.48], [-13.373, 3.29, -10.479], [-11.537, 0.019, -8.3], [-5.817, 3.328, -8.269], [-17.259, 3.329, -8.268], [-7.67, 0.013, -8.261], [-15.405, 0.013, -8.26], [-3.798, -0.01, -8.25], [-1.968, 3.321, -8.25], [-9.633, 3.328, -8.166], [-13.442, 3.328, -8.165], [-0.023, 4.439, -7.473], [-5.744, 1.107, -7.473], [-1.887, 1.1, -7.467], [-3.88, 4.43, -7.467], [-7.704, 4.452, -7.454], [-15.371, -2.209, -7.453], [-13.463, 1.096, -7.457], [-9.612, 1.096, -7.457], [-11.538, -2.191, -7.442], [-7.693, 4.442, -5.104], [-3.846, 4.442, -5.104], [-5.77, 1.11, -5.104], [0.0, 4.442, -5.104], [-1.923, 1.11, -5.104], [-13.462, 1.11, -5.104], [-15.386, -2.221, -5.104], [-9.616, 1.11, -5.104], [-11.539, 4.442, -5.104], [-5.77, 5.552, -4.318], [-1.923, 5.552, -4.318], [-3.846, 2.221, -4.318], [-15.386, 2.221, -4.318], [0.0, 2.221, -4.318], [-11.539, 2.221, -4.318], [-13.462, -1.11, -4.318], [-7.693, 2.221, -4.318], [-9.616, -1.11, -4.318], [-5.77, 5.552, -1.963], [-1.923, 5.552, -1.963], [-3.846, 2.221, -1.963], [-15.386, 2.221, -1.963], [0.0, 2.221, -1.963], [-11.539, 2.221, -1.963], [-13.462, -1.11, -1.963], [-7.693, 2.221, -1.963], [-9.616, -1.11, -1.963], [-3.846, 0.0, -1.178], [0.0, 6.662, -1.178], [-1.923, 3.331, -1.178], [-13.462, 3.331, -1.178], [-15.386, 0.0, -1.178], [-9.616, 3.331, -1.178], [-11.539, 0.0, -1.178], [-5.77, 3.331, -1.178], [-7.693, 0.0, -1.178], [-3.846, 0.0, 1.178], [0.0, 6.662, 1.178], [-1.923, 3.331, 1.178], [-13.462, 3.331, 1.178], [-15.386, 0.0, 1.178], [-9.616, 3.331, 1.178], [-11.539, 0.0, 1.178], [-5.77, 3.331, 1.178], [-7.693, 0.0, 1.178], [-1.923, 1.11, 1.963], [-15.386, -2.221, 1.963], [0.0, 4.442, 1.963], [-11.539, 4.442, 1.963], [-13.462, 1.11, 1.963], [-7.693, 4.442, 1.963], [-9.616, 1.11, 1.963], [-3.846, 4.442, 1.963], [-5.77, 1.11, 1.963], [-1.923, 1.11, 4.318], [-15.386, -2.221, 4.318], [0.0, 4.442, 4.318], [-11.539, 4.442, 4.318], [-13.462, 1.11, 4.318], [-7.693, 4.442, 4.318], [-9.616, 1.11, 4.318], [-3.846, 4.442, 4.318], [-5.77, 1.11, 4.318], [0.0, 2.221, 5.104], [-13.462, -1.11, 5.104], [-15.386, 2.221, 5.104], [-9.616, -1.11, 5.104], [-11.539, 2.221, 5.104], [-5.77, 5.552, 5.104], [-7.693, 2.221, 5.104], [-1.923, 5.552, 5.104], [-3.846, 2.221, 5.104], [-11.541, 2.191, 7.443], [-9.616, -1.096, 7.458], [-13.467, -1.097, 7.458], [-15.376, 2.21, 7.455], [-7.708, 2.209, 7.454], [-1.89, 5.562, 7.468], [-3.883, 2.23, 7.468], [-0.025, 2.224, 7.475], [-5.748, 5.554, 7.474], [-13.446, 3.333, 8.169], [-9.637, 3.334, 8.168], [-1.972, 3.34, 8.253], [-3.802, 0.009, 8.253], [-15.408, -0.013, 8.265], [-7.673, -0.013, 8.264], [-17.263, 3.335, 8.272], [-5.82, 3.333, 8.271], [-11.542, -0.019, 8.302], [-13.381, 3.373, 10.485], [-9.707, 3.373, 10.483], [-2.006, 3.38, 10.618], [-3.768, 0.047, 10.618], [-15.407, 0.003, 10.639], [-7.678, 0.004, 10.637], [-17.203, -3.296, 10.647], [-5.882, 3.366, 10.646], [-11.542, -0.048, 10.7], [-13.485, 1.172, 11.314], [-9.599, 1.172, 11.314], [-0.067, 4.465, 11.393], [-5.707, 1.133, 11.392], [-3.989, 4.503, 11.446], [-1.786, 1.173, 11.447], [-7.87, 4.445, 11.468], [-15.217, -2.219, 11.474], [-11.544, 4.374, 11.584], [-13.9, -2.401, 13.564], [-9.174, 4.251, 13.558], [-13.766, 1.646, 13.579], [-9.317, 1.648, 13.58], [-4.913, 4.943, 13.621], [-0.858, 1.614, 13.622], [-0.7, 4.222, 13.641], [-5.07, 0.896, 13.64], [-11.548, -0.438, 14.359], [-15.74, -0.428, 14.538], [-7.336, -0.427, 14.54], [-11.544, 3.012, 14.536], [-16.087, 2.935, 14.588], [-6.988, 2.935, 14.585], [-2.696, -0.387, 14.601], [-3.077, 2.943, 14.599], [-13.709, -2.072, 16.181], [-9.376, 4.59, 16.174], [-13.696, 1.271, 16.197], [-9.389, 1.272, 16.2], [-5.021, 4.616, 16.245], [-0.748, 1.286, 16.246], [-5.046, 1.24, 16.247], [-0.723, 4.57, 16.25], [-10.836, -0.397, 16.788], [-12.248, -0.392, 16.788], [-15.175, 2.909, 16.843], [-7.907, 2.911, 16.838], [-6.521, -0.421, 16.828], [-16.56, -0.42, 16.833], [-2.196, 2.944, 16.872], [-3.573, -0.384, 16.871], [-10.829, 2.932, 16.834], [-12.256, 2.932, 16.835], [-6.478, 2.932, 16.873], [-16.603, 2.936, 16.878], [-15.135, -0.393, 16.846], [-7.947, -0.392, 16.841], [-2.148, 6.253, 16.903], [-3.622, 2.927, 16.903], [-13.702, -0.389, 18.323], [-0.719, 2.915, 18.365], [-5.051, 2.934, 18.367], [-9.379, 2.949, 18.329], [-13.706, 2.915, 18.335], [-0.72, 6.276, 18.371], [-5.052, -0.405, 18.36], [-9.383, -0.424, 18.317], [-15.874, 1.263, 18.363], [-2.882, 4.598, 18.392], [-7.216, 4.591, 18.351], [-11.552, -2.061, 18.339], [-15.853, -2.071, 18.358], [-2.887, 1.266, 18.392], [-7.219, 1.263, 18.356], [-11.534, 1.264, 18.344], [-12.271, -0.395, 19.812], [-16.594, -0.401, 19.833], [-3.612, 2.934, 19.856], [-7.94, 2.93, 19.828], [-12.272, 2.93, 19.813], [-16.595, 2.931, 19.842], [-3.616, -0.4, 19.853], [-7.946, -0.401, 19.818], [-15.137, -0.403, 19.828], [-2.155, 2.929, 19.856], [-6.486, 2.928, 19.832], [-10.816, 2.928, 19.812], [-15.143, 2.926, 19.838], [-2.157, -0.402, 19.856], [-6.488, -0.405, 19.824], [-10.815, -0.401, 19.81], [-13.707, 1.264, 20.601], [-0.72, 4.595, 20.626], [-5.05, 4.595, 20.62], [-9.381, 4.595, 20.595], [-13.706, -2.066, 20.6], [-0.718, 1.265, 20.628], [-5.05, 1.265, 20.616], [-9.38, 1.265, 20.587], [-15.866, -0.401, 22.089], [-2.884, 2.93, 22.103], [-7.214, 2.929, 22.074], [-11.546, 2.93, 22.063], [-15.867, 2.93, 22.091], [-2.884, -0.4, 22.095], [-7.215, -0.401, 22.07], [-11.544, -0.4, 22.064], [-17.302, 1.259, 22.878], [-4.319, 4.595, 22.872], [-8.649, 4.594, 22.837], [-12.978, -2.068, 22.848], [-17.302, -2.067, 22.877], [-4.324, 1.264, 22.863], [-8.653, 1.26, 22.834], [-12.98, 1.264, 22.857], [-14.436, 1.266, 22.862], [-1.45, 4.596, 22.88], [-5.776, 4.599, 22.867], [-10.107, 4.596, 22.834], [-14.431, -2.062, 22.852], [-1.449, 1.266, 22.878], [-5.778, 1.267, 22.858], [-10.11, 1.266, 22.834], [-15.871, 1.254, 24.367], [-2.881, 4.617, 24.372], [-7.212, 4.599, 24.33], [-11.544, -2.08, 24.318], [-15.868, -2.053, 24.355], [-2.885, 1.246, 24.361], [-7.213, 1.261, 24.323], [-11.545, 1.278, 24.325], [-0.713, 6.255, 24.351], [-5.047, -0.397, 24.339], [-9.382, -0.404, 24.298], [-13.699, -0.4, 24.328], [-0.729, 2.93, 24.345], [-5.045, 2.932, 24.335], [-9.377, 2.928, 24.298], [-13.719, 2.935, 24.332]]}}, {"contact_face": "(013)", "contact_strains_percent": [0.2, -1.1], "area_angstrom2": 89.7, "formula": "C52Co12Sc45Si112", "electron_barrier_eV": 0.47, "hole_barrier_eV": 0.65, "interface_energy_J_per_m2": 0.56, "k_mesh": [4, 4, 1], "largest_force_eV_per_angstrom": 0.075, "relaxation_settled": true, "thickest_mixed_layer_angstrom": 0.0, "contact_atoms": 109, "contact_atoms_over_3.6_angstrom_from_the_semiconductors": 81, "structure_from_the_learned_potential": {"lattice_angstrom": [[-1.923, 9.993, 0.0], [-7.693, -6.662, 0.0], [-3.27, -6.129, 39.298]], "species": ["C", "C", "C", "C", "C", "C", "Co", "Co", "Co", "C", "C", "C", "C", "C", "C", "Sc", "Sc", "Sc", "Sc", "Sc", "Sc", "Sc", "Sc", "Sc", "C", "C", "Si", "Si", "Si", "Si", "Si", "Si", "Si", "Si", "Si", "Si", "Si", "Si", "Si", "Si", "Si", "Si", "Si", "Si", "Si", "Si", "Si", "Si", "Si", "Si", "Si", "Si", "Si", "Si", "Si", "Si", "Si", "Si", "Si", "Si", "Si", "Si", "Si", "Si", "Si", "Si", "Si", "Si", "Si", "Si", "Si", "Si", "Si", "Si", "Si", "Si", "Si", "Si", "Si", "Si", "Si", "Si", "Si", "Si", "Si", "Si", "Si", "Si", "Si", "Si", "Si", "Si", "Si", "Si", "Si", "Si", "Si", "Si", "Si", "Si", "Si", "Si", "Si", "Si", "Si", "Si", "Si", "Si", "Si", "Si", "Si", "Si", "Si", "Si", "Si", "Si", "Si", "Si", "Si", "Si", "Si", "Si", "Si", "Si", "Si", "Si", "Si", "Si", "Si", "Si", "Si", "Si", "Si", "Si", "Si", "Si", "Si", "Si", "C", "C", "Sc", "Sc", "Sc", "Sc", "Sc", "Sc", "Sc", "Sc", "Sc", "C", "C", "C", "C", "C", "C", "Co", "Co", "Co", "C", "C", "C", "C", "C", "C", "Sc", "Sc", "Sc", "Sc", "Sc", "Sc", "Sc", "Sc", "Sc", "C", "C", "C", "C", "C", "C", "Co", "Co", "Co", "C", "C", "C", "C", "C", "C", "Sc", "Sc", "Sc", "Sc", "Sc", "Sc", "Sc", "Sc", "Sc", "C", "C", "C", "C", "C", "C", "Co", "Co", "Co", "C", "C", "C", "C", "C", "C", "Sc", "Sc", "Sc", "Sc", "Sc", "Sc", "Sc", "Sc", "Sc"], "cartesian_positions_angstrom": [[-5.093, -3.916, -16.111], [-5.742, -0.587, -16.104], [-6.391, 2.737, -16.003], [-2.498, 1.822, -15.402], [-3.158, 5.093, -15.383], [-1.821, -1.553, -15.325], [-1.184, 5.507, -15.27], [-0.439, 2.142, -15.269], [-1.763, 8.81, -15.263], [-6.804, -0.776, -15.111], [-6.146, -4.127, -15.078], [-7.482, 2.537, -15.055], [-3.533, 1.41, -14.53], [-2.953, -1.79, -14.481], [-4.214, 4.864, -14.447], [-6.044, 6.276, -14.075], [-4.754, -0.383, -14.019], [-5.441, 3.014, -13.835], [-1.777, 0.212, -13.751], [-2.421, 3.46, -13.677], [-3.138, 6.834, -13.669], [-7.762, 0.631, -13.548], [-7.168, -2.547, -13.527], [-8.402, 4.056, -13.523], [-1.297, 5.466, -13.279], [-0.585, 2.098, -13.278], [-1.764, 5.503, -11.498], [-5.874, 5.399, -11.487], [-5.758, -1.098, -11.477], [-3.895, 2.242, -11.478], [-7.904, -4.504, -11.473], [-1.828, -1.222, -11.403], [-7.602, 2.26, -11.334], [-3.776, -0.027, -10.711], [-3.871, 6.533, -10.718], [-5.845, -3.374, -10.702], [-9.59, 3.281, -10.558], [-2.011, 3.322, -10.535], [-7.635, 0.017, -10.52], [-5.721, 3.3, -10.466], [-3.831, 6.639, -8.326], [-3.833, -0.009, -8.319], [-5.791, -3.324, -8.313], [-9.594, 3.354, -8.216], [-1.934, 3.341, -8.202], [-7.682, 0.021, -8.19], [-5.751, 3.337, -8.152], [-3.84, -2.233, -7.517], [-1.935, 7.782, -7.471], [-1.929, 1.104, -7.468], [-7.685, -2.218, -7.461], [-7.684, 4.469, -7.452], [-5.734, 1.1, -7.45], [-3.837, 4.462, -7.435], [-7.693, -2.221, -5.104], [-1.923, 7.773, -5.104], [-5.77, 1.11, -5.104], [-7.693, 4.442, -5.104], [-1.923, 1.11, -5.104], [-3.846, 4.442, -5.104], [-3.846, -2.221, -5.104], [-5.77, -1.11, -4.318], [-7.693, 2.221, -4.318], [-3.846, 2.221, -4.318], [-5.77, 5.552, -4.318], [-7.693, -4.442, -4.318], [-1.923, 5.552, -4.318], [-1.923, -1.11, -4.318], [-5.77, -1.11, -1.963], [-7.693, 2.221, -1.963], [-3.846, 2.221, -1.963], [-5.77, 5.552, -1.963], [-7.693, -4.442, -1.963], [-1.923, 5.552, -1.963], [-1.923, -1.11, -1.963], [-3.846, 0.0, -1.178], [-5.77, 3.331, -1.178], [-1.923, 3.331, -1.178], [-3.846, 6.662, -1.178], [-5.77, -3.331, -1.178], [-7.693, 0.0, -1.178], [-1.923, 9.993, -1.178], [-3.846, 0.0, 1.178], [-5.77, 3.331, 1.178], [-1.923, 3.331, 1.178], [-3.846, 6.662, 1.178], [-5.77, -3.331, 1.178], [-7.693, 0.0, 1.178], [-1.923, 9.993, 1.178], [-1.923, 1.11, 1.963], [-3.846, 4.442, 1.963], [-7.693, -2.221, 1.963], [-1.923, 7.773, 1.963], [-3.846, -2.221, 1.963], [-5.77, 1.11, 1.963], [-7.693, 4.442, 1.963], [-1.923, 1.11, 4.318], [-3.846, 4.442, 4.318], [-7.693, -2.221, 4.318], [-1.923, 7.773, 4.318], [-3.846, -2.221, 4.318], [-5.77, 1.11, 4.318], [-7.693, 4.442, 4.318], [-7.693, -4.442, 5.104], [-1.923, 5.552, 5.104], [-5.77, -1.11, 5.104], [-7.693, 2.221, 5.104], [-1.923, -1.11, 5.104], [-3.846, 2.221, 5.104], [-5.77, 5.552, 5.104], [-1.933, 5.53, 7.432], [-7.726, 2.23, 7.447], [-5.776, -1.138, 7.45], [-5.777, 5.544, 7.461], [-3.832, 2.207, 7.468], [-1.913, -1.108, 7.465], [-7.694, -4.43, 7.514], [-7.71, -0.006, 8.148], [-5.778, 3.306, 8.189], [-3.836, 6.65, 8.204], [-3.865, -0.027, 8.215], [-5.746, -3.336, 8.314], [-0.012, 0.009, 8.314], [-1.937, 3.351, 8.319], [-7.744, 0.032, 10.46], [-5.831, 3.309, 10.518], [-3.756, 6.673, 10.536], [-3.87, 0.051, 10.555], [-5.7, -3.288, 10.706], [-0.073, 0.029, 10.703], [-1.904, 3.46, 10.707], [-5.863, 1.063, 11.332], [-2.018, 1.224, 11.395], [-3.637, -2.161, 11.466], [-1.872, 7.757, 11.475], [-7.601, -2.068, 11.483], [-7.709, 4.426, 11.47], [-4.011, 4.486, 11.492], [-4.474, 4.526, 13.271], [-3.263, -2.103, 13.271], [-5.061, -0.714, 13.526], [-6.3, 5.881, 13.527], [-5.705, 2.7, 13.544], [-2.635, 3.158, 13.657], [-3.35, 6.529, 13.67], [-2.072, -0.217, 13.734], [-8.02, 0.31, 13.827], [-8.71, 3.705, 14.01], [-7.421, -2.946, 14.064], [-1.563, 5.121, 14.447], [-0.903, 1.779, 14.479], [-2.248, 8.582, 14.534], [-5.991, 0.787, 15.052], [-5.395, -2.542, 15.075], [-6.662, 4.1, 15.107], [-4.015, 1.181, 15.253], [-3.412, -2.148, 15.263], [-4.59, 4.478, 15.262], [-2.037, 1.549, 15.315], [-2.617, 4.893, 15.383], [-3.28, 8.166, 15.403], [-7.08, 0.587, 16.002], [-7.724, 3.911, 16.097], [-6.448, -2.755, 16.103], [-8.291, -1.357, 16.554], [-7.652, -4.727, 16.582], [-8.908, 1.924, 16.554], [-5.904, 2.523, 16.675], [-5.28, -0.796, 16.667], [-6.546, 5.861, 16.666], [-2.835, 3.12, 16.902], [-2.204, -0.214, 16.904], [-3.494, 6.451, 16.91], [-3.448, -2.167, 17.306], [-4.705, 4.471, 17.305], [-4.081, 1.144, 17.34], [-0.82, 3.51, 18.08], [-0.184, 0.172, 18.076], [-1.46, 6.838, 18.077], [-6.487, -2.759, 18.176], [-7.767, 3.895, 18.173], [-7.129, 0.568, 18.173], [-5.754, 4.284, 18.275], [-5.131, 0.946, 18.29], [-4.482, -2.377, 18.285], [-1.233, -0.031, 19.056], [-2.508, 6.634, 19.054], [-1.867, 3.299, 19.056], [-3.729, 4.674, 19.458], [-3.086, 1.339, 19.469], [-2.453, -1.988, 19.467], [-9.013, 1.933, 19.645], [-8.367, -1.401, 19.646], [-7.723, -4.735, 19.649], [-5.958, 2.523, 19.823], [-5.314, -0.812, 19.836], [-6.59, 5.851, 19.827], [-6.537, -2.779, 20.241], [-7.813, 3.887, 20.236], [-7.178, 0.557, 20.238], [-3.914, 2.912, 21.005], [-3.29, -0.425, 21.019], [-4.562, 6.237, 21.01], [-1.918, 3.293, 21.119], [-1.281, -0.033, 21.119], [-2.56, 6.619, 21.115], [-8.86, 3.692, 21.218], [-8.225, 0.35, 21.215], [-7.585, -2.977, 21.218], [-4.338, -0.618, 21.989], [-5.596, 6.023, 21.988], [-4.965, 2.711, 21.953], [-6.839, 4.078, 22.386], [-6.207, 0.742, 22.391], [-5.548, -2.591, 22.385], [-2.49, -2.003, 22.628], [-3.758, 4.657, 22.626], [-3.134, 1.336, 22.619], [-9.078, 1.929, 22.712], [-8.441, -1.441, 22.741], [-7.825, -4.721, 22.744]]}, "structure_relaxed_in_r2scan": {"lattice_angstrom": [[-1.923, 9.993, 0.0], [-7.693, -6.662, 0.0], [-3.296, -6.112, 39.359]], "species": ["C", "C", "C", "C", "C", "C", "Co", "Co", "Co", "C", "C", "C", "C", "C", "C", "Sc", "Sc", "Sc", "Sc", "Sc", "Sc", "Sc", "Sc", "Sc", "C", "C", "Si", "Si", "Si", "Si", "Si", "Si", "Si", "Si", "Si", "Si", "Si", "Si", "Si", "Si", "Si", "Si", "Si", "Si", "Si", "Si", "Si", "Si", "Si", "Si", "Si", "Si", "Si", "Si", "Si", "Si", "Si", "Si", "Si", "Si", "Si", "Si", "Si", "Si", "Si", "Si", "Si", "Si", "Si", "Si", "Si", "Si", "Si", "Si", "Si", "Si", "Si", "Si", "Si", "Si", "Si", "Si", "Si", "Si", "Si", "Si", "Si", "Si", "Si", "Si", "Si", "Si", "Si", "Si", "Si", "Si", "Si", "Si", "Si", "Si", "Si", "Si", "Si", "Si", "Si", "Si", "Si", "Si", "Si", "Si", "Si", "Si", "Si", "Si", "Si", "Si", "Si", "Si", "Si", "Si", "Si", "Si", "Si", "Si", "Si", "Si", "Si", "Si", "Si", "Si", "Si", "Si", "Si", "Si", "Si", "Si", "Si", "Si", "C", "C", "Sc", "Sc", "Sc", "Sc", "Sc", "Sc", "Sc", "Sc", "Sc", "C", "C", "C", "C", "C", "C", "Co", "Co", "Co", "C", "C", "C", "C", "C", "C", "Sc", "Sc", "Sc", "Sc", "Sc", "Sc", "Sc", "Sc", "Sc", "C", "C", "C", "C", "C", "C", "Co", "Co", "Co", "C", "C", "C", "C", "C", "C", "Sc", "Sc", "Sc", "Sc", "Sc", "Sc", "Sc", "Sc", "Sc", "C", "C", "C", "C", "C", "C", "Co", "Co", "Co", "C", "C", "C", "C", "C", "C", "Sc", "Sc", "Sc", "Sc", "Sc", "Sc", "Sc", "Sc", "Sc"], "cartesian_positions_angstrom": [[-5.102, -3.955, -16.161], [-5.745, -0.626, -16.154], [-6.395, 2.717, -16.073], [-2.525, 1.821, -15.42], [-3.165, 5.113, -15.414], [-1.827, -1.546, -15.385], [-1.207, 5.5, -15.303], [-0.459, 2.148, -15.288], [-1.762, 8.792, -15.283], [-6.789, -0.78, -15.142], [-6.131, -4.117, -15.124], [-7.464, 2.532, -15.096], [-3.513, 1.277, -14.582], [-2.926, -1.961, -14.558], [-4.179, 4.748, -14.515], [-6.008, 6.203, -14.14], [-4.737, -0.471, -14.074], [-5.447, 2.98, -13.922], [-1.75, 0.192, -13.789], [-2.418, 3.456, -13.644], [-3.103, 6.899, -13.677], [-7.765, 0.609, -13.57], [-7.178, -2.582, -13.574], [-8.427, 3.985, -13.546], [-1.311, 5.443, -13.292], [-0.582, 2.076, -13.283], [-1.774, 5.497, -11.498], [-5.88, 5.413, -11.499], [-5.753, -1.108, -11.495], [-3.93, 2.234, -11.484], [-7.91, -4.51, -11.466], [-1.86, -1.184, -11.419], [-7.619, 2.254, -11.344], [-3.802, -0.016, -10.684], [-3.874, 6.558, -10.722], [-5.858, -3.374, -10.694], [-9.607, 3.275, -10.546], [-2.035, 3.307, -10.537], [-7.639, 0.001, -10.538], [-5.748, 3.314, -10.47], [-3.845, 6.649, -8.326], [-3.843, 0.003, -8.304], [-5.796, -3.321, -8.302], [-9.596, 3.362, -8.208], [-1.939, 3.348, -8.197], [-7.687, 0.024, -8.199], [-5.76, 3.345, -8.154], [-3.848, -2.223, -7.509], [-1.942, 7.784, -7.474], [-1.932, 1.109, -7.464], [-7.69, -2.211, -7.46], [-7.687, 4.474, -7.443], [-5.745, 1.109, -7.446], [-3.844, 4.47, -7.436], [-7.693, -2.221, -5.104], [-1.923, 7.773, -5.104], [-5.77, 1.11, -5.104], [-7.693, 4.442, -5.104], [-1.923, 1.11, -5.104], [-3.846, 4.442, -5.104], [-3.846, -2.221, -5.104], [-5.77, -1.11, -4.318], [-7.693, 2.221, -4.318], [-3.846, 2.221, -4.318], [-5.77, 5.552, -4.318], [-7.693, -4.442, -4.318], [-1.923, 5.552, -4.318], [-1.923, -1.11, -4.318], [-5.77, -1.11, -1.963], [-7.693, 2.221, -1.963], [-3.846, 2.221, -1.963], [-5.77, 5.552, -1.963], [-7.693, -4.442, -1.963], [-1.923, 5.552, -1.963], [-1.923, -1.11, -1.963], [-3.846, 0.0, -1.178], [-5.77, 3.331, -1.178], [-1.923, 3.331, -1.178], [-3.846, 6.662, -1.178], [-5.77, -3.331, -1.178], [-7.693, 0.0, -1.178], [-1.923, 9.993, -1.178], [-3.846, 0.0, 1.178], [-5.77, 3.331, 1.178], [-1.923, 3.331, 1.178], [-3.846, 6.662, 1.178], [-5.77, -3.331, 1.178], [-7.693, 0.0, 1.178], [-1.923, 9.993, 1.178], [-1.923, 1.11, 1.963], [-3.846, 4.442, 1.963], [-7.693, -2.221, 1.963], [-1.923, 7.773, 1.963], [-3.846, -2.221, 1.963], [-5.77, 1.11, 1.963], [-7.693, 4.442, 1.963], [-1.923, 1.11, 4.318], [-3.846, 4.442, 4.318], [-7.693, -2.221, 4.318], [-1.923, 7.773, 4.318], [-3.846, -2.221, 4.318], [-5.77, 1.11, 4.318], [-7.693, 4.442, 4.318], [-7.693, -4.442, 5.104], [-1.923, 5.552, 5.104], [-5.77, -1.11, 5.104], [-7.693, 2.221, 5.104], [-1.923, -1.11, 5.104], [-3.846, 2.221, 5.104], [-5.77, 5.552, 5.104], [-1.925, 5.521, 7.434], [-7.718, 2.221, 7.444], [-5.775, -1.145, 7.441], [-5.771, 5.539, 7.458], [-3.827, 2.206, 7.472], [-1.913, -1.112, 7.461], [-7.691, -4.442, 7.506], [-7.702, -0.016, 8.148], [-5.775, 3.304, 8.195], [-3.829, 6.643, 8.192], [-3.865, -0.034, 8.203], [-5.743, -3.344, 8.297], [-0.003, -0.005, 8.3], [-1.923, 3.342, 8.32], [-7.715, 0.015, 10.462], [-5.822, 3.327, 10.53], [-3.731, 6.682, 10.53], [-3.855, 0.052, 10.539], [-5.68, -3.29, 10.686], [-0.043, 0.014, 10.678], [-1.892, 3.433, 10.713], [-5.842, 1.072, 11.334], [-1.986, 1.181, 11.41], [-3.626, -2.158, 11.455], [-1.837, 7.757, 11.478], [-7.58, -2.083, 11.491], [-7.708, 4.438, 11.485], [-3.992, 4.491, 11.488], [-4.452, 4.539, 13.281], [-3.256, -2.088, 13.27], [-5.028, -0.665, 13.529], [-6.276, 5.901, 13.56], [-5.689, 2.709, 13.559], [-2.658, 3.084, 13.663], [-3.344, 6.525, 13.632], [-2.089, -0.202, 13.772], [-8.005, 0.334, 13.904], [-8.716, 3.787, 14.059], [-7.445, -2.887, 14.123], [-1.582, 5.23, 14.499], [-0.912, 1.946, 14.541], [-2.251, 8.704, 14.568], [-5.989, 0.783, 15.08], [-5.4, -2.56, 15.108], [-6.665, 4.096, 15.126], [-3.999, 1.188, 15.267], [-3.38, -2.16, 15.272], [-4.555, 4.481, 15.289], [-2.012, 1.533, 15.368], [-2.597, 4.867, 15.398], [-3.239, 8.16, 15.405], [-7.058, 0.599, 16.056], [-7.71, 3.943, 16.138], [-6.429, -2.723, 16.144], [-8.277, -1.344, 16.605], [-7.65, -4.716, 16.617], [-8.9, 1.946, 16.577], [-5.898, 2.533, 16.688], [-5.256, -0.791, 16.686], [-6.535, 5.859, 16.683], [-2.811, 3.128, 16.926], [-2.186, -0.201, 16.921], [-3.474, 6.469, 16.92], [-3.43, -2.18, 17.335], [-4.694, 4.478, 17.345], [-4.07, 1.145, 17.373], [-0.812, 3.505, 18.108], [-0.181, 0.163, 18.106], [-1.461, 6.832, 18.103], [-6.474, -2.76, 18.205], [-7.76, 3.902, 18.21], [-7.118, 0.579, 18.197], [-5.75, 4.289, 18.298], [-5.127, 0.956, 18.312], [-4.477, -2.378, 18.298], [-1.228, -0.024, 19.086], [-2.514, 6.644, 19.082], [-1.867, 3.308, 19.085], [-3.732, 4.678, 19.485], [-3.096, 1.344, 19.49], [-2.459, -1.984, 19.487], [-9.016, 1.929, 19.665], [-8.376, -1.398, 19.67], [-7.736, -4.726, 19.676], [-5.962, 2.523, 19.85], [-5.327, -0.811, 19.856], [-6.599, 5.85, 19.855], [-6.545, -2.778, 20.259], [-7.83, 3.889, 20.255], [-7.191, 0.558, 20.256], [-3.931, 2.91, 21.03], [-3.308, -0.422, 21.044], [-4.582, 6.245, 21.044], [-1.941, 3.287, 21.143], [-1.298, -0.036, 21.131], [-2.585, 6.625, 21.136], [-8.878, 3.703, 21.235], [-8.246, 0.361, 21.233], [-7.598, -2.966, 21.237], [-4.364, -0.612, 21.997], [-5.628, 6.047, 22.007], [-4.989, 2.721, 21.968], [-6.872, 4.068, 22.42], [-6.247, 0.739, 22.416], [-5.585, -2.602, 22.422], [-2.522, -1.992, 22.659], [-3.802, 4.658, 22.655], [-3.159, 1.334, 22.653], [-9.101, 1.92, 22.724], [-8.474, -1.451, 22.736], [-7.85, -4.741, 22.764]]}}, {"contact_face": "(001)", "contact_strains_percent": [4.0, -2.9], "area_angstrom2": 89.7, "formula": "C48Co12Sc48Si96", "electron_barrier_eV": 0.57, "hole_barrier_eV": 0.55, "interface_energy_J_per_m2": 0.09, "k_mesh": [4, 2, 1], "largest_force_eV_per_angstrom": 0.019, "relaxation_settled": true, "thickest_mixed_layer_angstrom": 0.0, "contact_atoms": 108, "contact_atoms_over_3.6_angstrom_from_the_semiconductors": 84, "structure_from_the_learned_potential": {"lattice_angstrom": [[0.0, 6.662, 0.0], [-13.463, -3.331, 0.0], [6.684, 1.962, 36.26]], "species": ["C", "C", "C", "C", "C", "C", "C", "C", "C", "C", "C", "C", "Sc", "Sc", "Sc", "Sc", "Sc", "Sc", "Sc", "Sc", "Sc", "Sc", "Sc", "Sc", "Si", "Si", "Si", "Si", "Si", "Si", "Si", "Si", "Si", "Si", "Si", "Si", "Si", "Si", "Si", "Si", "Si", "Si", "Si", "Si", "Si", "Si", "Si", "Si", "Si", "Si", "Si", "Si", "Si", "Si", "Si", "Si", "Si", "Si", "Si", "Si", "Si", "Si", "Si", "Si", "Si", "Si", "Si", "Si", "Si", "Si", "Si", "Si", "Si", "Si", "Si", "Si", "Si", "Si", "Si", "Si", "Si", "Si", "Si", "Si", "Si", "Si", "Si", "Si", "Si", "Si", "Si", "Si", "Si", "Si", "Si", "Si", "Si", "Si", "Si", "Si", "Si", "Si", "Si", "Si", "Si", "Si", "Si", "Si", "Si", "Si", "Si", "Si", "Si", "Si", "Si", "Si", "Si", "Si", "Si", "Si", "Sc", "Sc", "Sc", "Sc", "Sc", "Sc", "Sc", "Sc", "Sc", "Sc", "Sc", "Sc", "C", "C", "C", "C", "C", "C", "C", "C", "C", "C", "C", "C", "Co", "Co", "Co", "Co", "Co", "Co", "Sc", "Sc", "Sc", "Sc", "Sc", "Sc", "C", "C", "C", "C", "C", "C", "C", "C", "C", "C", "C", "C", "Sc", "Sc", "Sc", "Sc", "Sc", "Sc", "Sc", "Sc", "Sc", "Sc", "Sc", "Sc", "C", "C", "C", "C", "C", "C", "C", "C", "C", "C", "C", "C", "Co", "Co", "Co", "Co", "Co", "Co", "Sc", "Sc", "Sc", "Sc", "Sc", "Sc"], "cartesian_positions_angstrom": [[-0.092, 1.51, -13.653], [-12.053, 1.515, -13.658], [-9.058, 1.504, -13.659], [-7.563, -1.825, -13.642], [-0.038, 4.815, -13.636], [-7.612, 1.535, -13.629], [-3.086, 1.502, -13.604], [-12.105, -1.84, -13.631], [-9.008, -1.8, -13.631], [-4.564, 4.851, -13.598], [-4.529, 1.498, -13.594], [-3.128, 4.851, -13.582], [-10.564, -0.181, -13.091], [-10.542, 3.207, -13.092], [-6.056, 3.161, -13.057], [-1.596, 3.202, -13.049], [-1.57, -0.187, -13.051], [-6.082, -0.124, -13.039], [-12.944, -1.866, -11.374], [-12.608, 1.481, -11.377], [-8.495, 1.531, -11.37], [-8.173, -1.786, -11.347], [-3.682, 1.439, -11.27], [-3.993, 4.905, -11.218], [-10.478, 3.54, -10.478], [-10.655, -0.516, -10.472], [-6.057, 2.807, -10.45], [-1.583, 3.556, -10.446], [-1.375, 6.148, -10.435], [-6.27, 0.185, -10.424], [-3.852, 0.016, -8.5], [-7.548, -0.014, -8.342], [-0.139, 6.604, -8.345], [-9.685, 3.304, -8.27], [-11.44, -0.056, -8.279], [-5.779, 3.289, -8.192], [-1.898, 3.285, -8.168], [-9.533, 1.079, -7.491], [-3.841, 4.484, -7.504], [-7.715, 4.436, -7.491], [-11.618, -2.268, -7.462], [-13.412, 1.078, -7.47], [-1.993, 1.048, -7.44], [-5.682, 1.071, -7.404], [-7.693, 4.442, -5.104], [-3.846, 4.442, -5.104], [-5.77, 1.11, -5.104], [0.0, 4.442, -5.104], [-1.923, 1.11, -5.104], [-9.616, 1.11, -5.104], [-11.539, -2.221, -5.104], [-5.77, -1.11, -4.318], [-1.923, 5.552, -4.318], [-3.846, 2.221, -4.318], [-11.539, 2.221, -4.318], [0.0, 2.221, -4.318], [-7.693, 2.221, -4.318], [-9.616, -1.11, -4.318], [-5.77, -1.11, -1.963], [-1.923, 5.552, -1.963], [-3.846, 2.221, -1.963], [-11.539, 2.221, -1.963], [0.0, 2.221, -1.963], [-7.693, 2.221, -1.963], [-9.616, -1.11, -1.963], [-3.846, 0.0, -1.178], [0.0, 6.662, -1.178], [-1.923, 3.331, -1.178], [-9.616, 3.331, -1.178], [-11.539, 0.0, -1.178], [-5.77, 3.331, -1.178], [-7.693, 0.0, -1.178], [-3.846, 0.0, 1.178], [0.0, 6.662, 1.178], [-1.923, 3.331, 1.178], [-9.616, 3.331, 1.178], [-11.539, 0.0, 1.178], [-5.77, 3.331, 1.178], [-7.693, 0.0, 1.178], [-1.923, 1.11, 1.963], [-11.539, -2.221, 1.963], [0.0, 4.442, 1.963], [-7.693, 4.442, 1.963], [-9.616, 1.11, 1.963], [-3.846, 4.442, 1.963], [-5.77, 1.11, 1.963], [-1.923, 1.11, 4.318], [-11.539, -2.221, 4.318], [0.0, 4.442, 4.318], [-7.693, 4.442, 4.318], [-9.616, 1.11, 4.318], [-3.846, 4.442, 4.318], [-5.77, 1.11, 4.318], [0.0, 2.221, 5.104], [-9.616, -1.11, 5.104], [-11.539, 2.221, 5.104], [-5.77, -1.11, 5.104], [-7.693, 2.221, 5.104], [-1.923, 5.552, 5.104], [-3.846, 2.221, 5.104], [-2.014, 5.594, 7.405], [-5.698, -1.048, 7.439], [-7.742, 2.254, 7.468], [-9.538, -1.062, 7.462], [-13.442, -1.101, 7.489], [-3.856, 2.178, 7.504], [-11.624, 2.253, 7.492], [-5.796, 3.379, 8.172], [-1.917, 3.373, 8.189], [-9.714, 3.385, 8.275], [-11.472, 0.026, 8.272], [-7.555, 0.058, 8.34], [-0.146, 0.015, 8.337], [-3.845, -0.014, 8.505], [-1.418, -0.207, 10.421], [-6.322, 0.503, 10.428], [-1.63, 3.849, 10.444], [-6.113, 3.086, 10.447], [-10.502, 3.832, 10.465], [-10.674, -0.224, 10.477], [-3.707, 1.742, 11.211], [-4.018, 5.207, 11.258], [-12.985, -1.557, 11.334], [-12.662, 1.789, 11.365], [-8.555, 1.836, 11.37], [-8.216, -1.48, 11.369], [-1.612, 0.112, 13.033], [-6.125, 0.174, 13.043], [-6.099, 3.449, 13.047], [-1.638, 3.487, 13.051], [-10.592, 3.5, 13.086], [-10.616, 0.112, 13.087], [-4.567, 1.791, 13.579], [-3.17, 5.144, 13.58], [-12.153, -1.55, 13.619], [-3.133, 1.794, 13.589], [-4.61, 5.144, 13.598], [-9.052, -1.509, 13.628], [-7.661, 1.829, 13.624], [-0.084, 5.109, 13.627], [-0.132, 1.806, 13.638], [-12.101, 1.809, 13.65], [-7.604, -1.529, 13.644], [-9.107, 1.8, 13.655], [-1.62, 5.138, 15.138], [-6.105, 5.139, 15.135], [-10.595, -1.526, 15.167], [-1.624, 1.798, 15.132], [-6.107, 1.809, 15.138], [-10.597, 1.806, 15.166], [-3.865, 0.138, 15.137], [-8.349, 0.144, 15.166], [-12.844, 0.133, 15.168], [-3.865, 3.471, 15.136], [-8.352, 3.477, 15.167], [-12.846, 3.465, 15.166], [-0.118, 5.132, 16.639], [-4.601, 5.134, 16.614], [-9.094, -1.523, 16.644], [-0.115, 1.8, 16.637], [-4.605, 1.805, 16.614], [-9.09, 1.806, 16.642], [-3.133, 5.135, 16.618], [-7.624, -1.522, 16.641], [-12.108, -1.53, 16.644], [-3.137, 1.805, 16.615], [-7.622, 1.808, 16.642], [-12.112, 1.803, 16.645], [-1.624, 0.141, 17.381], [-6.112, 0.142, 17.38], [-10.6, 0.142, 17.403], [-1.623, 3.471, 17.379], [-6.113, 3.474, 17.38], [-10.6, 3.471, 17.403], [-3.869, 5.14, 18.851], [-8.357, -1.521, 18.874], [-12.845, -1.521, 18.872], [-3.87, 1.811, 18.851], [-8.356, 1.808, 18.874], [-12.846, 1.812, 18.875], [-5.379, 0.139, 19.609], [-9.872, 0.144, 19.638], [-0.893, 3.477, 19.614], [-5.383, 3.472, 19.61], [-9.868, 3.472, 19.638], [-0.895, 0.147, 19.616], [-2.364, 0.145, 19.612], [-6.848, 0.138, 19.615], [-11.339, 0.142, 19.637], [-2.361, 3.474, 19.611], [-6.85, 3.469, 19.614], [-11.335, 3.472, 19.64], [-3.865, 0.143, 21.08], [-8.358, 0.143, 21.111], [-12.841, 0.141, 21.109], [-3.866, 3.475, 21.082], [-8.352, 3.469, 21.107], [-12.84, 3.483, 21.116], [-6.114, 1.8, 21.093], [-10.601, 1.807, 21.124], [-1.622, 5.145, 21.094], [-6.116, 5.133, 21.094], [-10.6, -1.523, 21.123], [-1.62, 1.813, 21.095]]}, "structure_relaxed_in_r2scan": {"lattice_angstrom": [[0.0, 6.662, 0.0], [-13.463, -3.331, 0.0], [6.698, 1.929, 36.258]], "species": ["C", "C", "C", "C", "C", "C", "C", "C", "C", "C", "C", "C", "Sc", "Sc", "Sc", "Sc", "Sc", "Sc", "Sc", "Sc", "Sc", "Sc", "Sc", "Sc", "Si", "Si", "Si", "Si", "Si", "Si", "Si", "Si", "Si", "Si", "Si", "Si", "Si", "Si", "Si", "Si", "Si", "Si", "Si", "Si", "Si", "Si", "Si", "Si", "Si", "Si", "Si", "Si", "Si", "Si", "Si", "Si", "Si", "Si", "Si", "Si", "Si", "Si", "Si", "Si", "Si", "Si", "Si", "Si", "Si", "Si", "Si", "Si", "Si", "Si", "Si", "Si", "Si", "Si", "Si", "Si", "Si", "Si", "Si", "Si", "Si", "Si", "Si", "Si", "Si", "Si", "Si", "Si", "Si", "Si", "Si", "Si", "Si", "Si", "Si", "Si", "Si", "Si", "Si", "Si", "Si", "Si", "Si", "Si", "Si", "Si", "Si", "Si", "Si", "Si", "Si", "Si", "Si", "Si", "Si", "Si", "Sc", "Sc", "Sc", "Sc", "Sc", "Sc", "Sc", "Sc", "Sc", "Sc", "Sc", "Sc", "C", "C", "C", "C", "C", "C", "C", "C", "C", "C", "C", "C", "Co", "Co", "Co", "Co", "Co", "Co", "Sc", "Sc", "Sc", "Sc", "Sc", "Sc", "C", "C", "C", "C", "C", "C", "C", "C", "C", "C", "C", "C", "Sc", "Sc", "Sc", "Sc", "Sc", "Sc", "Sc", "Sc", "Sc", "Sc", "Sc", "Sc", "C", "C", "C", "C", "C", "C", "C", "C", "C", "C", "C", "C", "Co", "Co", "Co", "Co", "Co", "Co", "Sc", "Sc", "Sc", "Sc", "Sc", "Sc"], "cartesian_positions_angstrom": [[-0.098, 1.532, -13.661], [-12.062, 1.534, -13.673], [-9.063, 1.53, -13.67], [-7.571, -1.806, -13.653], [-0.04, 4.851, -13.64], [-7.624, 1.57, -13.639], [-3.098, 1.527, -13.624], [-12.121, -1.803, -13.636], [-9.005, -1.758, -13.627], [-4.569, 4.856, -13.61], [-4.527, 1.547, -13.606], [-3.146, 4.886, -13.589], [-10.573, -0.156, -13.116], [-10.55, 3.224, -13.083], [-6.067, 3.184, -13.079], [-1.605, 3.221, -13.051], [-1.588, -0.16, -13.072], [-6.077, -0.106, -13.036], [-12.964, -1.839, -11.409], [-12.597, 1.514, -11.417], [-8.507, 1.535, -11.42], [-8.168, -1.766, -11.386], [-3.705, 1.463, -11.312], [-3.991, 4.932, -11.264], [-10.47, 3.584, -10.474], [-10.67, -0.506, -10.486], [-6.093, 2.81, -10.46], [-1.568, 3.608, -10.445], [-1.378, 6.171, -10.454], [-6.281, 0.217, -10.442], [-3.854, 0.014, -8.466], [-7.556, -0.005, -8.335], [-0.146, 6.609, -8.328], [-9.703, 3.315, -8.252], [-11.44, -0.057, -8.269], [-5.792, 3.276, -8.187], [-1.901, 3.294, -8.164], [-9.538, 1.082, -7.49], [-3.851, 4.476, -7.5], [-7.718, 4.434, -7.493], [-11.631, -2.268, -7.461], [-13.418, 1.077, -7.472], [-1.999, 1.055, -7.436], [-5.689, 1.061, -7.403], [-7.693, 4.442, -5.104], [-3.846, 4.442, -5.104], [-5.77, 1.11, -5.104], [0.0, 4.442, -5.104], [-1.923, 1.11, -5.104], [-9.616, 1.11, -5.104], [-11.539, -2.221, -5.104], [-5.77, -1.11, -4.318], [-1.923, 5.552, -4.318], [-3.846, 2.221, -4.318], [-11.539, 2.221, -4.318], [0.0, 2.221, -4.318], [-7.693, 2.221, -4.318], [-9.616, -1.11, -4.318], [-5.77, -1.11, -1.963], [-1.923, 5.552, -1.963], [-3.846, 2.221, -1.963], [-11.539, 2.221, -1.963], [0.0, 2.221, -1.963], [-7.693, 2.221, -1.963], [-9.616, -1.11, -1.963], [-3.846, 0.0, -1.178], [0.0, 6.662, -1.178], [-1.923, 3.331, -1.178], [-9.616, 3.331, -1.178], [-11.539, 0.0, -1.178], [-5.77, 3.331, -1.178], [-7.693, 0.0, -1.178], [-3.846, 0.0, 1.178], [0.0, 6.662, 1.178], [-1.923, 3.331, 1.178], [-9.616, 3.331, 1.178], [-11.539, 0.0, 1.178], [-5.77, 3.331, 1.178], [-7.693, 0.0, 1.178], [-1.923, 1.11, 1.963], [-11.539, -2.221, 1.963], [0.0, 4.442, 1.963], [-7.693, 4.442, 1.963], [-9.616, 1.11, 1.963], [-3.846, 4.442, 1.963], [-5.77, 1.11, 1.963], [-1.923, 1.11, 4.318], [-11.539, -2.221, 4.318], [0.0, 4.442, 4.318], [-7.693, 4.442, 4.318], [-9.616, 1.11, 4.318], [-3.846, 4.442, 4.318], [-5.77, 1.11, 4.318], [0.0, 2.221, 5.104], [-9.616, -1.11, 5.104], [-11.539, 2.221, 5.104], [-5.77, -1.11, 5.104], [-7.693, 2.221, 5.104], [-1.923, 5.552, 5.104], [-3.846, 2.221, 5.104], [-2.004, 5.605, 7.404], [-5.696, -1.053, 7.437], [-7.74, 2.255, 7.471], [-9.527, -1.062, 7.462], [-13.438, -1.1, 7.493], [-3.844, 2.189, 7.501], [-11.617, 2.251, 7.49], [-5.795, 3.37, 8.165], [-1.902, 3.39, 8.187], [-9.716, 3.389, 8.271], [-11.454, 0.019, 8.254], [-7.55, 0.055, 8.329], [-0.136, 0.008, 8.337], [-3.841, -0.011, 8.467], [-1.417, -0.214, 10.443], [-6.321, 0.494, 10.455], [-1.605, 3.855, 10.461], [-6.13, 3.058, 10.446], [-10.49, 3.84, 10.486], [-10.691, -0.25, 10.475], [-3.707, 1.731, 11.264], [-3.993, 5.201, 11.314], [-12.993, -1.564, 11.385], [-12.654, 1.798, 11.42], [-8.564, 1.819, 11.417], [-8.197, -1.49, 11.41], [-1.622, 0.108, 13.036], [-6.111, 0.162, 13.072], [-6.094, 3.443, 13.051], [-1.632, 3.48, 13.079], [-10.589, 3.489, 13.116], [-10.612, 0.109, 13.083], [-4.553, 1.778, 13.589], [-3.172, 5.117, 13.606], [-12.156, -1.571, 13.627], [-3.13, 1.808, 13.61], [-4.601, 5.137, 13.624], [-9.041, -1.526, 13.636], [-7.66, 1.814, 13.64], [-0.075, 5.094, 13.639], [-0.128, 1.807, 13.653], [-12.099, 1.803, 13.67], [-7.601, -1.531, 13.661], [-9.099, 1.798, 13.673], [-1.626, 5.274, 15.156], [-6.106, 4.983, 15.148], [-10.598, -1.386, 15.174], [-1.62, 1.647, 15.148], [-6.113, 1.955, 15.154], [-10.595, 1.652, 15.174], [-3.929, 0.134, 15.144], [-8.283, 0.137, 15.159], [-12.905, 0.128, 15.163], [-3.802, 3.461, 15.148], [-8.416, 3.471, 15.164], [-12.786, 3.455, 15.161], [-0.106, 5.116, 16.653], [-4.597, 5.135, 16.627], [-9.081, -1.54, 16.655], [-0.109, 1.804, 16.64], [-4.595, 1.791, 16.636], [-9.085, 1.807, 16.645], [-3.136, 5.12, 16.627], [-7.625, -1.524, 16.652], [-12.109, -1.545, 16.642], [-3.138, 1.803, 16.635], [-7.624, 1.793, 16.643], [-12.112, 1.802, 16.657], [-1.623, 0.132, 17.389], [-6.109, 0.132, 17.365], [-10.597, 0.132, 17.404], [-1.622, 3.462, 17.363], [-6.11, 3.464, 17.388], [-10.598, 3.462, 17.38], [-3.867, 5.129, 18.854], [-8.354, -1.533, 18.893], [-12.841, -1.532, 18.869], [-3.866, 1.799, 18.877], [-8.354, 1.798, 18.87], [-12.842, 1.8, 18.894], [-5.383, 0.14, 19.602], [-9.867, 0.127, 19.631], [-0.896, 3.477, 19.604], [-5.379, 3.454, 19.613], [-9.868, 3.471, 19.622], [-0.892, 0.126, 19.617], [-2.355, 0.145, 19.616], [-6.839, 0.123, 19.605], [-11.328, 0.142, 19.631], [-2.352, 3.459, 19.601], [-6.84, 3.469, 19.615], [-11.326, 3.459, 19.622], [-3.866, -0.016, 21.084], [-8.358, 0.28, 21.109], [-12.838, -0.014, 21.102], [-3.869, 3.61, 21.084], [-8.35, 3.306, 21.104], [-12.843, 3.616, 21.11], [-6.047, 1.791, 21.093], [-10.662, 1.801, 21.11], [-1.559, 5.133, 21.095], [-6.181, 5.125, 21.099], [-10.535, -1.535, 21.114], [-1.678, 1.807, 21.097]]}}, {"contact_face": "(013)", "contact_strains_percent": [0.2, -1.1], "area_angstrom2": 89.7, "formula": "C53Co12Sc46Si111", "electron_barrier_eV": 0.32, "hole_barrier_eV": 0.8, "interface_energy_J_per_m2": 0.67, "rough_electron_barriers_at_the_semiconductors_upper_and_lower_faces_from_the_field_in_its_middle_eV": [0.2, 0.43], "depth_of_the_deepest_atom_whose_bonding_differs_from_the_bulks_angstrom": 4.0, "k_mesh": [4, 4, 1], "largest_force_eV_per_angstrom": 0.098, "relaxation_settled": true, "thickest_mixed_layer_angstrom": 2.0, "contact_atoms": 111, "contact_atoms_over_3.6_angstrom_from_the_semiconductors": 81, "structure_from_the_learned_potential": {"lattice_angstrom": [[-1.923, 9.993, 0.0], [-7.693, -6.662, 0.0], [2.97, 4.955, 39.146]], "species": ["C", "C", "C", "C", "C", "C", "Co", "Co", "Co", "C", "C", "C", "C", "C", "C", "Sc", "Sc", "Sc", "Sc", "Sc", "Sc", "Sc", "Sc", "Sc", "C", "C", "Si", "Si", "Si", "Si", "Si", "Si", "Si", "Si", "Si", "Si", "Si", "Si", "Si", "Si", "Si", "Si", "Si", "Si", "Si", "Si", "Si", "Si", "Si", "Si", "Si", "Si", "Si", "Si", "Si", "Si", "Si", "Si", "Si", "Si", "Si", "Si", "Si", "Si", "Si", "Si", "Si", "Si", "Si", "Si", "Si", "Si", "Si", "Si", "Si", "Si", "Si", "Si", "Si", "Si", "Si", "Si", "Si", "Si", "Si", "Si", "Si", "Si", "Si", "Si", "Si", "Si", "Si", "Si", "Si", "Si", "Si", "Si", "Si", "Si", "Si", "Si", "Si", "Si", "Si", "Si", "Si", "Si", "Si", "Si", "Si", "Si", "Si", "Si", "Si", "Si", "Si", "Si", "Si", "Si", "Si", "Si", "Si", "Si", "Sc", "Si", "Si", "Si", "Si", "Si", "Si", "Si", "Si", "Si", "Si", "Si", "Si", "Si", "C", "C", "C", "Sc", "Sc", "Sc", "Sc", "Sc", "Sc", "Sc", "Sc", "Sc", "C", "C", "C", "C", "C", "C", "Co", "Co", "Co", "C", "C", "C", "C", "C", "C", "Sc", "Sc", "Sc", "Sc", "Sc", "Sc", "Sc", "Sc", "Sc", "C", "C", "C", "C", "C", "C", "Co", "Co", "Co", "C", "C", "C", "C", "C", "C", "Sc", "Sc", "Sc", "Sc", "Sc", "Sc", "Sc", "Sc", "Sc", "C", "C", "C", "C", "C", "C", "Co", "Co", "Co", "C", "C", "C", "C", "C", "C", "Sc", "Sc", "Sc", "Sc", "Sc", "Sc", "Sc", "Sc", "Sc"], "cartesian_positions_angstrom": [[-6.952, 2.624, -16.095], [-1.8, 7.056, -16.09], [-4.383, 4.839, -16.019], [-0.737, 3.225, -15.395], [-3.249, 0.99, -15.394], [-5.807, -1.253, -15.316], [-7.097, -4.952, -15.278], [-1.968, -0.646, -15.252], [-4.482, -2.763, -15.264], [-7.636, 3.458, -15.103], [-2.522, 7.853, -15.066], [-5.098, 5.684, -15.058], [-4.149, 1.676, -14.564], [-6.572, -0.385, -14.49], [-1.468, 4.024, -14.441], [-8.828, -0.32, -14.029], [-6.293, 1.881, -14.0], [-3.694, 4.137, -13.896], [-6.912, -2.597, -13.719], [-1.803, 1.791, -13.718], [-6.903, 5.051, -13.612], [-4.284, -0.411, -13.653], [-9.405, 2.922, -13.516], [-4.196, 7.186, -13.48], [-7.195, -4.846, -13.286], [-2.068, -0.534, -13.255], [-3.822, 2.211, -11.522], [-2.044, 5.602, -11.521], [-7.513, -4.543, -11.502], [-7.649, 2.154, -11.469], [-1.932, -0.89, -11.452], [-5.762, -1.18, -11.39], [-5.588, 5.616, -11.325], [-1.88, 3.328, -10.743], [-5.711, 3.343, -10.671], [-7.706, -0.062, -10.649], [-5.667, -3.362, -10.559], [-3.896, 0.045, -10.55], [-3.778, 6.82, -10.523], [-9.525, 3.3, -10.518], [-1.901, 3.326, -8.339], [-5.755, 3.323, -8.29], [-7.706, -0.022, -8.282], [-5.77, -3.351, -8.219], [-3.864, 0.018, -8.211], [-3.844, 6.706, -8.196], [-9.599, 3.321, -8.19], [-3.827, 4.436, -7.498], [-7.698, -2.231, -7.472], [-5.796, 1.116, -7.467], [-1.922, 1.128, -7.472], [-7.662, 4.427, -7.454], [-3.863, -2.209, -7.448], [-1.9, 7.762, -7.438], [-7.693, -2.221, -5.104], [-1.923, 7.773, -5.104], [-5.77, 1.11, -5.104], [-7.693, 4.442, -5.104], [-1.923, 1.11, -5.104], [-3.846, 4.442, -5.104], [-3.846, -2.221, -5.104], [-5.77, -1.11, -4.318], [-7.693, 2.221, -4.318], [-3.846, 2.221, -4.318], [-5.77, 5.552, -4.318], [-7.693, -4.442, -4.318], [-1.923, 5.552, -4.318], [-1.923, -1.11, -4.318], [-5.77, -1.11, -1.963], [-7.693, 2.221, -1.963], [-3.846, 2.221, -1.963], [-5.77, 5.552, -1.963], [-7.693, -4.442, -1.963], [-1.923, 5.552, -1.963], [-1.923, -1.11, -1.963], [-3.846, 0.0, -1.178], [-5.77, 3.331, -1.178], [-1.923, 3.331, -1.178], [-3.846, 6.662, -1.178], [-5.77, -3.331, -1.178], [-7.693, 0.0, -1.178], [-1.923, 9.993, -1.178], [-3.846, 0.0, 1.178], [-5.77, 3.331, 1.178], [-1.923, 3.331, 1.178], [-3.846, 6.662, 1.178], [-5.77, -3.331, 1.178], [-7.693, 0.0, 1.178], [-1.923, 9.993, 1.178], [-1.923, 1.11, 1.963], [-3.846, 4.442, 1.963], [-7.693, -2.221, 1.963], [-1.923, 7.773, 1.963], [-3.846, -2.221, 1.963], [-5.77, 1.11, 1.963], [-7.693, 4.442, 1.963], [-1.923, 1.11, 4.318], [-3.846, 4.442, 4.318], [-7.693, -2.221, 4.318], [-1.923, 7.773, 4.318], [-3.846, -2.221, 4.318], [-5.77, 1.11, 4.318], [-7.693, 4.442, 4.318], [-7.693, -4.442, 5.104], [-1.923, 5.552, 5.104], [-5.77, -1.11, 5.104], [-7.693, 2.221, 5.104], [-1.923, -1.11, 5.104], [-3.846, 2.221, 5.104], [-5.77, 5.552, 5.104], [-5.685, 5.586, 7.424], [-3.884, 2.257, 7.452], [-7.656, -4.482, 7.457], [-1.924, 5.599, 7.448], [-5.827, -1.136, 7.454], [-7.677, 2.222, 7.504], [-1.943, -1.076, 7.506], [-3.942, 0.034, 8.191], [-5.711, -3.39, 8.195], [-1.906, 3.285, 8.204], [-5.758, 3.414, 8.264], [-9.614, 3.309, 8.314], [-7.666, 0.018, 8.356], [-3.852, 6.742, 8.415], [-1.701, 5.599, 10.105], [-5.335, -3.978, 10.433], [-4.452, 0.094, 10.461], [-1.99, 2.963, 10.523], [-5.855, 3.944, 10.575], [-0.273, 0.067, 10.659], [-3.944, 6.87, 10.968], [-2.402, 0.702, 11.375], [-7.415, -4.313, 11.447], [-4.38, -2.08, 11.454], [-5.972, 1.745, 11.51], [-7.74, 0.211, 11.548], [-3.712, 4.446, 11.535], [-2.034, 8.064, 12.028], [-2.25, 0.476, 13.168], [-4.825, -1.811, 13.182], [-7.385, -3.984, 13.205], [-1.978, 2.755, 13.343], [-7.073, -1.746, 13.399], [-4.507, 0.415, 13.425], [-5.124, -4.069, 13.573], [-7.675, -6.233, 13.595], [-2.54, -1.83, 13.641], [-5.085, 3.576, 13.786], [-2.558, 5.8, 13.802], [-7.515, 1.446, 13.911], [-2.167, 8.131, 14.115], [-7.293, 3.73, 14.317], [-4.773, 5.922, 14.319], [-1.132, 4.321, 14.934], [-3.689, 2.092, 14.943], [-6.236, -0.165, 14.998], [-2.33, 0.579, 15.112], [-7.486, -3.914, 15.144], [-4.906, -1.733, 15.152], [-2.889, 8.945, 15.158], [-5.513, 6.709, 15.258], [-8.029, 4.515, 15.264], [-4.396, 2.898, 15.927], [-1.847, 5.13, 15.917], [-6.947, 0.66, 15.98], [-1.582, 7.404, 16.349], [-4.14, 5.171, 16.404], [-6.685, 2.967, 16.433], [-4.666, 0.626, 16.545], [-7.256, -1.597, 16.547], [-2.114, 2.859, 16.531], [-2.619, -1.728, 16.736], [-5.204, -3.958, 16.784], [-7.757, -6.193, 16.736], [-7.525, -3.874, 17.166], [-2.374, 0.574, 17.142], [-4.947, -1.652, 17.177], [-3.199, 6.719, 17.913], [-5.772, 4.482, 17.942], [-8.346, 2.246, 17.922], [-1.857, 5.158, 18.02], [-4.413, 2.929, 18.028], [-6.992, 0.693, 18.034], [-3.067, 1.372, 18.131], [-5.642, -0.85, 18.146], [-8.209, -3.064, 18.141], [-6.468, 5.285, 18.922], [-9.032, 3.065, 18.897], [-3.905, 7.516, 18.894], [-1.733, -0.191, 19.298], [-4.292, -2.41, 19.323], [-6.86, -4.635, 19.309], [-6.744, 3.006, 19.508], [-1.616, 7.449, 19.492], [-4.175, 5.239, 19.498], [-4.703, 0.661, 19.679], [-7.27, -1.57, 19.686], [-2.142, 2.884, 19.666], [-1.887, 5.18, 20.086], [-4.449, 2.959, 20.086], [-7.022, 0.733, 20.095], [-3.359, -0.899, 20.866], [-5.919, -3.132, 20.867], [-0.781, 1.309, 20.848], [-3.94, 7.556, 20.966], [-6.503, 5.324, 20.974], [-9.068, 3.102, 20.963], [-5.142, 3.764, 21.069], [-7.715, 1.544, 21.071], [-2.58, 5.99, 21.067], [-6.624, -2.346, 21.844], [-1.47, 2.125, 21.796], [-4.047, -0.088, 21.836], [-3.802, 2.208, 22.236], [-6.37, -0.034, 22.235], [-1.242, 4.427, 22.238], [-6.879, -4.624, 22.478], [-1.754, -0.148, 22.464], [-4.334, -2.379, 22.496], [-6.802, 3.058, 22.596], [-1.672, 7.543, 22.576], [-4.221, 5.301, 22.564]]}, "structure_relaxed_in_r2scan": {"lattice_angstrom": [[-1.923, 9.993, 0.0], [-7.693, -6.662, 0.0], [2.94, 4.97, 39.182]], "species": ["C", "C", "C", "C", "C", "C", "Co", "Co", "Co", "C", "C", "C", "C", "C", "C", "Sc", "Sc", "Sc", "Sc", "Sc", "Sc", "Sc", "Sc", "Sc", "C", "C", "Si", "Si", "Si", "Si", "Si", "Si", "Si", "Si", "Si", "Si", "Si", "Si", "Si", "Si", "Si", "Si", "Si", "Si", "Si", "Si", "Si", "Si", "Si", "Si", "Si", "Si", "Si", "Si", "Si", "Si", "Si", "Si", "Si", "Si", "Si", "Si", "Si", "Si", "Si", "Si", "Si", "Si", "Si", "Si", "Si", "Si", "Si", "Si", "Si", "Si", "Si", "Si", "Si", "Si", "Si", "Si", "Si", "Si", "Si", "Si", "Si", "Si", "Si", "Si", "Si", "Si", "Si", "Si", "Si", "Si", "Si", "Si", "Si", "Si", "Si", "Si", "Si", "Si", "Si", "Si", "Si", "Si", "Si", "Si", "Si", "Si", "Si", "Si", "Si", "Si", "Si", "Si", "Si", "Si", "Si", "Si", "Si", "Si", "Sc", "Si", "Si", "Si", "Si", "Si", "Si", "Si", "Si", "Si", "Si", "Si", "Si", "Si", "C", "C", "C", "Sc", "Sc", "Sc", "Sc", "Sc", "Sc", "Sc", "Sc", "Sc", "C", "C", "C", "C", "C", "C", "Co", "Co", "Co", "C", "C", "C", "C", "C", "C", "Sc", "Sc", "Sc", "Sc", "Sc", "Sc", "Sc", "Sc", "Sc", "C", "C", "C", "C", "C", "C", "Co", "Co", "Co", "C", "C", "C", "C", "C", "C", "Sc", "Sc", "Sc", "Sc", "Sc", "Sc", "Sc", "Sc", "Sc", "C", "C", "C", "C", "C", "C", "Co", "Co", "Co", "C", "C", "C", "C", "C", "C", "Sc", "Sc", "Sc", "Sc", "Sc", "Sc", "Sc", "Sc", "Sc"], "cartesian_positions_angstrom": [[-6.966, 2.637, -16.129], [-1.818, 7.067, -16.125], [-4.388, 4.854, -16.07], [-0.698, 3.263, -15.41], [-3.245, 1.055, -15.392], [-5.777, -1.206, -15.37], [-7.09, -4.933, -15.298], [-1.966, -0.611, -15.274], [-4.463, -2.728, -15.28], [-7.616, 3.471, -15.129], [-2.488, 7.875, -15.103], [-5.072, 5.702, -15.094], [-4.24, 1.614, -14.6], [-6.681, -0.451, -14.552], [-1.511, 3.996, -14.478], [-8.842, -0.346, -14.069], [-6.336, 1.864, -14.037], [-3.706, 4.15, -13.957], [-6.837, -2.555, -13.742], [-1.748, 1.826, -13.71], [-6.899, 5.111, -13.653], [-4.276, -0.422, -13.681], [-9.41, 2.937, -13.546], [-4.245, 7.22, -13.508], [-7.19, -4.842, -13.289], [-2.051, -0.533, -13.262], [-3.843, 2.234, -11.544], [-2.049, 5.593, -11.514], [-7.5, -4.534, -11.496], [-7.651, 2.138, -11.481], [-1.939, -0.872, -11.452], [-5.746, -1.172, -11.394], [-5.609, 5.598, -11.335], [-1.878, 3.322, -10.744], [-5.726, 3.335, -10.656], [-7.704, -0.072, -10.649], [-5.664, -3.348, -10.546], [-3.894, 0.068, -10.547], [-3.789, 6.809, -10.543], [-9.522, 3.296, -10.526], [-1.908, 3.319, -8.331], [-5.766, 3.311, -8.276], [-7.711, -0.033, -8.277], [-5.777, -3.36, -8.208], [-3.866, 0.021, -8.207], [-3.851, 6.705, -8.207], [-9.606, 3.31, -8.19], [-3.836, 4.436, -7.501], [-7.704, -2.239, -7.467], [-5.8, 1.106, -7.46], [-1.923, 1.121, -7.469], [-7.672, 4.42, -7.448], [-3.865, -2.212, -7.45], [-1.907, 7.753, -7.439], [-7.693, -2.221, -5.104], [-1.923, 7.773, -5.104], [-5.77, 1.11, -5.104], [-7.693, 4.442, -5.104], [-1.923, 1.11, -5.104], [-3.846, 4.442, -5.104], [-3.846, -2.221, -5.104], [-5.77, -1.11, -4.318], [-7.693, 2.221, -4.318], [-3.846, 2.221, -4.318], [-5.77, 5.552, -4.318], [-7.693, -4.442, -4.318], [-1.923, 5.552, -4.318], [-1.923, -1.11, -4.318], [-5.77, -1.11, -1.963], [-7.693, 2.221, -1.963], [-3.846, 2.221, -1.963], [-5.77, 5.552, -1.963], [-7.693, -4.442, -1.963], [-1.923, 5.552, -1.963], [-1.923, -1.11, -1.963], [-3.846, 0.0, -1.178], [-5.77, 3.331, -1.178], [-1.923, 3.331, -1.178], [-3.846, 6.662, -1.178], [-5.77, -3.331, -1.178], [-7.693, 0.0, -1.178], [-1.923, 9.993, -1.178], [-3.846, 0.0, 1.178], [-5.77, 3.331, 1.178], [-1.923, 3.331, 1.178], [-3.846, 6.662, 1.178], [-5.77, -3.331, 1.178], [-7.693, 0.0, 1.178], [-1.923, 9.993, 1.178], [-1.923, 1.11, 1.963], [-3.846, 4.442, 1.963], [-7.693, -2.221, 1.963], [-1.923, 7.773, 1.963], [-3.846, -2.221, 1.963], [-5.77, 1.11, 1.963], [-7.693, 4.442, 1.963], [-1.923, 1.11, 4.318], [-3.846, 4.442, 4.318], [-7.693, -2.221, 4.318], [-1.923, 7.773, 4.318], [-3.846, -2.221, 4.318], [-5.77, 1.11, 4.318], [-7.693, 4.442, 4.318], [-7.693, -4.442, 5.104], [-1.923, 5.552, 5.104], [-5.77, -1.11, 5.104], [-7.693, 2.221, 5.104], [-1.923, -1.11, 5.104], [-3.846, 2.221, 5.104], [-5.77, 5.552, 5.104], [-5.686, 5.576, 7.425], [-3.869, 2.256, 7.445], [-7.648, -4.48, 7.461], [-1.901, 5.598, 7.427], [-5.806, -1.141, 7.451], [-7.668, 2.199, 7.492], [-1.928, -1.084, 7.513], [-3.921, 0.033, 8.188], [-5.7, -3.393, 8.209], [-1.898, 3.281, 8.209], [-5.752, 3.399, 8.246], [-9.59, 3.303, 8.306], [-7.655, -0.004, 8.315], [-3.844, 6.722, 8.412], [-1.689, 5.62, 10.095], [-5.331, -4.054, 10.45], [-4.466, 0.1, 10.462], [-1.96, 2.956, 10.535], [-5.84, 3.896, 10.57], [-0.293, 0.051, 10.663], [-3.958, 6.826, 10.954], [-2.404, 0.694, 11.373], [-7.427, -4.325, 11.438], [-4.382, -2.096, 11.442], [-6.005, 1.71, 11.529], [-7.788, 0.163, 11.658], [-3.682, 4.376, 11.513], [-2.026, 8.069, 12.067], [-2.25, 0.466, 13.168], [-4.808, -1.811, 13.173], [-7.387, -3.994, 13.201], [-1.968, 2.737, 13.374], [-7.055, -1.767, 13.456], [-4.486, 0.408, 13.434], [-5.126, -4.062, 13.545], [-7.679, -6.22, 13.607], [-2.545, -1.827, 13.633], [-5.074, 3.576, 13.834], [-2.548, 5.803, 13.794], [-7.492, 1.454, 13.945], [-2.122, 8.143, 14.103], [-7.279, 3.744, 14.344], [-4.755, 5.914, 14.322], [-1.136, 4.304, 14.949], [-3.696, 2.085, 14.97], [-6.226, -0.156, 15.008], [-2.335, 0.563, 15.126], [-7.475, -3.942, 15.152], [-4.884, -1.745, 15.153], [-2.867, 8.911, 15.161], [-5.497, 6.711, 15.254], [-8.041, 4.519, 15.27], [-4.387, 2.887, 15.965], [-1.828, 5.122, 15.932], [-6.932, 0.654, 16.001], [-1.563, 7.388, 16.372], [-4.133, 5.179, 16.417], [-6.683, 2.975, 16.46], [-4.67, 0.62, 16.555], [-7.24, -1.601, 16.553], [-2.11, 2.861, 16.543], [-2.611, -1.728, 16.749], [-5.194, -3.954, 16.788], [-7.758, -6.194, 16.759], [-7.521, -3.874, 17.19], [-2.372, 0.58, 17.165], [-4.944, -1.655, 17.198], [-3.202, 6.72, 17.925], [-5.776, 4.492, 17.949], [-8.345, 2.248, 17.934], [-1.863, 5.16, 18.03], [-4.415, 2.93, 18.04], [-6.994, 0.698, 18.048], [-3.076, 1.376, 18.138], [-5.646, -0.842, 18.154], [-8.212, -3.056, 18.146], [-6.473, 5.304, 18.934], [-9.039, 3.071, 18.91], [-3.908, 7.525, 18.904], [-1.738, -0.173, 19.322], [-4.295, -2.389, 19.335], [-6.864, -4.62, 19.325], [-6.753, 3.031, 19.514], [-1.624, 7.469, 19.497], [-4.185, 5.255, 19.502], [-4.719, 0.685, 19.694], [-7.281, -1.547, 19.695], [-2.152, 2.904, 19.683], [-1.903, 5.201, 20.085], [-4.466, 2.978, 20.094], [-7.039, 0.753, 20.099], [-3.37, -0.874, 20.885], [-5.938, -3.101, 20.886], [-0.803, 1.338, 20.86], [-3.956, 7.58, 20.972], [-6.521, 5.355, 20.984], [-9.091, 3.121, 20.976], [-5.157, 3.796, 21.077], [-7.727, 1.572, 21.075], [-2.581, 6.023, 21.071], [-6.634, -2.295, 21.85], [-1.485, 2.164, 21.806], [-4.07, -0.061, 21.837], [-3.832, 2.249, 22.254], [-6.401, 0.012, 22.257], [-1.271, 4.463, 22.252], [-6.905, -4.585, 22.476], [-1.78, -0.103, 22.48], [-4.356, -2.34, 22.504], [-6.826, 3.086, 22.591], [-1.709, 7.574, 22.582], [-4.241, 5.322, 22.566]]}}], "notes_on_the_results": {"notes": ["in 1 of its 4 cells the two crystals have mixed, so the interface isn't abrupt: the barrier there is that of the mixed layer found, and not of the contact's own crystal and face, and the interface energy includes the heat of that reaction, as far as this thin cell and short search let it go", "the search could add or remove atoms at the chemical potentials given, as if from a reservoir, and the interface energy includes what that gained; had the two crystals been their only source, with pure elements left over, the same cells would give 1.34 J/m², or less if those elements reacted in turn"]}, "run_times": ["structure search with the learned potential PET-MAD, 8 runs (168 to 304 atoms): 995 to 2,412 s each on 16 vCPUs (AMD EPYC).", "r²SCAN relaxation in our DFT code (304 atoms): 313 s on 60 vCPUs (AMD EPYC).", "r²SCAN single point in our DFT code (304 atoms): 879 s on 60 vCPUs (AMD EPYC).", "r²SCAN relaxation in our DFT code, 3 runs (204 to 222 atoms): 258 to 540 s each on 16 vCPUs (AMD EPYC, Intel Xeon).", "r²SCAN single point in our DFT code, 2 runs (204 to 221 atoms): 159 to 887 s each on 16 vCPUs (AMD EPYC, Intel Xeon).", "r²SCAN single point in our DFT code (222 atoms): 220 s on 60 vCPUs (Intel Xeon)."]}